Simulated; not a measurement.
{"material": "amorphous SiO₂/largely crystalline HfO₂ with an oxide layer of 50% Ca and 50% Sm", "family": "dipole layers between amorphous silica and largely crystalline hafnia", "design": {"dopant": "Sm", "codopant": "Ca", "share": 50}, "added_cations_1e14_per_cm2": {"Ca": 3.63, "Sm": 3.63}, "method": "Learned potentials made this structure. NEP89 quenched the two films, and PET-MAD relaxed them, and then, with every mass set to 25 u, melted the middle of the stack at 5000 K, held it at 3200 K for 4.5 ps, cooled it to 1400 K in 9 ps and then to 100 K, and relaxed it. r²SCAN in our DFT code at 500 eV (PAW, Γ point, dipole correction) then relaxed it for up to 12 steps, towards 0.12 eV/Å. Atoms tagged 0 stayed where the potentials put them, and those tagged 2 moved as one body. The undoped stacks' and crystalline oxides' values were calculated beforehand in our DFT code, with the same PAW files. A threshold shift is the vacuum step of a blank, which is the same stack with a layer of HfO₂, less this stack's. The learned potential is poor for open 4f shells, so it melted Y in place of Sm, and only the DFT relaxation tells the two apart. There Sm is trivalent, with its 4f electrons held in the core, so their levels are left out of the gap.", "check_against_measurements": "This method missed its check: for six elements, differences between mean shifts were 0.32 V off, where 0.25 was allowed and predicting no change gives 0.44. That supports a large change's direction, and not its size. The other quantities are unchecked. No measured shift was compared for Ca. No measured shift was compared for Sm.", "limits": "There is no silicon channel, gate metal or fixed charge, and the layer was put at the interface by hand. The potentials have no explicit long-range electrostatics. PET-MAD's energies favour large dipoles more than r²SCAN's do, so it probably exaggerates differences between layers. The slab's free faces can set its gap. The melt's height is fixed by an assumed volume for each oxide, which the added thickness mostly repeats.", "note": "This is one small glass. Its step scatters from glass to glass by 0.6 to 1.2 V, depending on the layer, so only the mean of many is a prediction. A state's shares are as our DFT code divides it among the atoms, and another division would give other shares.", "caution": "Some of these results are doubtful; see the notes after them.", "zero_of_the_shifts": "The blank only adds HfO₂ to HfO₂, which should shift nothing, yet its vacuum step lies 0.26 ± 0.05 V from that of the stack with no layer, for an unknown cause. So the zero of these shifts is unsure by about that much, and those from the blank were mostly more negative than the measured ones.", "threshold_shift_of_all_cells_V": {"mean": -0.645, "standard_error": 0.078, "cells": 128, "mean_from_the_stack_with_no_layer": -0.38}, "r2SCAN": {"vacuum_step_hafnia_less_silica_eV": 0.688, "slab_gap_eV": 3.411, "highest_filled_state_shares": {"O": 0.95, "Si": 0.0, "Hf": 0.04, "Ca": 0.0, "Sm": 0.0}, "lowest_empty_state_shares": {"O": 0.66, "Si": 0.21, "Hf": 0.01, "Ca": 0.02, "Sm": 0.11}, "threshold_shift_V": -2.313, "largest_force_left_eV_per_angstrom": 0.109, "dopants": {"Ca": {"effective_coordination_number": 5.8, "oxygen_bond_angstrom": 2.38, "share_of_its_oxygens_on_Si": 0.58, "share_of_its_oxygens_on_Hf": 0.46}, "Sm": {"effective_coordination_number": 4.79, "oxygen_bond_angstrom": 2.268, "share_of_its_oxygens_on_Si": 0.56, "share_of_its_oxygens_on_Hf": 0.5}}, "Si_O_Si_bridges": 41, "oxygens_on_one_Si": 14, "O_O_bonds": 0}, "structure_from_the_learned_potentials": {"cell_angstrom": [10.5, 10.5, 29.0], "elements": "O Si O O O O O O O O O O O Si Si Si O O Si Si O O O O Si Si O Si Si O Si O Si O O O O Si O Si Si O O O Si O O O O O Si O O O O O O O Si O Si O Si O O Si Si Si Si O O O O Hf O O O Hf O O O Hf O O Hf O O Hf Hf O O Hf O O O O Hf O O O O Hf Hf O Hf O Hf Hf O Hf O O O Hf O O Hf O O Hf O O O Hf Hf O Hf O O O O Hf Hf O O Hf O O O O O Hf O O O O O Ca Ca O O O Ca Sm O Ca Sm O O Sm O Sm", "tags": "100110001110111100110010000011100110110001111101011010011110000111001100121121222111221122211111122121222221211212221121221121112212211221112221111111111111111111", "positions_angstrom": [[3.022, 0.467, 15.478], [8.002, 7.991, 6.074], [7.133, 3.147, 7.445], [7.817, 6.586, 9.533], [2.693, 5.684, 11.33], [8.863, 3.274, 5.538], [6.727, 7.056, 5.688], [1.797, 2.548, 8.524], [9.489, 7.989, 12.842], [5.848, 4.274, 12.103], [5.021, 6.093, 10.136], [3.029, 1.208, 6.61], [10.13, 10.321, 11.83], [4.426, 8.94, 14.098], [7.843, 6.01, 16.183], [2.759, 5.051, 12.916], [7.755, 9.486, 5.413], [6.931, 1.698, 5.188], [4.599, 3.402, 11.613], [2.577, 9.176, 11.569], [6.109, 5.636, 7.82], [7.339, 0.576, 7.549], [0.229, 1.985, 10.555], [2.779, 5.827, 8.426], [5.842, 5.8, 6.233], [6.678, 1.872, 8.316], [9.803, 2.257, 7.993], [6.895, 0.259, 5.99], [4.805, 9.165, 9.499], [0.662, 7.973, 15.081], [9.672, 8.016, 14.513], [10.271, 7.116, 8.206], [10.006, 3.238, 6.675], [3.37, 3.512, 12.692], [4.99, 1.826, 11.579], [5.298, 10.439, 5.992], [3.172, 8.98, 13.05], [6.248, 1.051, 11.018], [10.113, 4.796, 7.12], [2.876, 5.554, 6.826], [8.895, 7.682, 8.864], [7.084, 1.923, 9.857], [6.388, 6.186, 15.49], [3.798, 8.357, 15.49], [10.207, 8.716, 11.583], [8.795, 9.28, 14.992], [8.03, 8.326, 7.659], [3.983, 3.815, 10.124], [1.516, 6.285, 6.241], [5.751, 8.202, 13.421], [0.802, 1.043, 11.79], [4.183, 9.732, 8.158], [7.446, 0.616, 11.958], [0.881, 2.665, 6.026], [4.234, 6.1, 6.103], [9.284, 8.55, 10.203], [3.914, 5.861, 13.761], [5.75, 10.223, 10.26], [3.522, 5.381, 9.928], [3.01, 3.944, 6.633], [10.464, 6.344, 6.782], [6.355, 4.455, 5.418], [4.367, 0.51, 7.196], [1.229, 8.26, 11.412], [0.332, 0.087, 8.852], [6.22, 6.544, 9.138], [2.219, 2.569, 6.944], [7.271, 3.165, 5.832], [0.529, 1.645, 8.953], [5.825, 8.08, 8.934], [9.401, 7.14, 5.776], [5.075, 1.674, 8.098], [7.381, 1.934, 20.145], [9.117, 10.09, 23.384], [9.23, 1.716, 17.986], [0.447, 0.28, 15.785], [5.617, 8.626, 21.99], [8.983, 6.004, 19.66], [2.117, 0.849, 21.804], [2.118, 3.374, 21.992], [7.368, 0.883, 23.759], [1.92, 9.441, 15.982], [0.912, 1.752, 13.168], [0.278, 9.989, 19.805], [7.366, 7.508, 22.28], [3.866, 6.134, 23.751], [7.295, 9.945, 19.894], [3.825, 3.265, 18.452], [2.118, 10.091, 23.385], [3.868, 8.942, 23.811], [9.115, 0.843, 21.801], [7.16, 8.557, 18.437], [3.843, 7.317, 20.17], [3.863, 4.747, 19.992], [0.485, 3.11, 16.248], [5.549, 9.83, 17.895], [5.632, 0.739, 19.71], [3.868, 0.884, 23.755], [2.118, 8.624, 21.993], [5.535, 7.28, 18.151], [5.618, 6.1, 21.798], [0.475, 2.997, 18.245], [3.867, 2.259, 22.284], [9.117, 3.369, 21.995], [5.617, 4.843, 23.38], [7.364, 3.693, 23.81], [3.866, 7.51, 22.282], [9.088, 0.453, 16.381], [7.366, 8.942, 23.807], [3.92, 8.534, 18.514], [2.26, 9.572, 17.908], [0.368, 3.69, 23.81], [7.319, 4.846, 19.847], [5.618, 10.092, 23.384], [9.119, 8.621, 21.992], [0.364, 6.132, 23.76], [9.092, 0.531, 19.721], [3.86, 9.992, 19.918], [9.121, 6.093, 21.799], [2.006, 0.452, 19.702], [2.112, 6.098, 21.801], [3.868, 3.693, 23.81], [0.364, 6.825, 20.032], [2.228, 6.005, 19.595], [0.367, 7.504, 22.285], [2.772, 6.924, 17.876], [5.58, 5.793, 19.638], [3.95, 2.043, 20.162], [0.368, 8.94, 23.812], [7.367, 6.134, 23.751], [1.971, 4.386, 18.399], [2.117, 4.842, 23.383], [7.366, 2.256, 22.285], [8.747, 9.662, 17.809], [7.396, 7.377, 20.091], [0.368, 2.256, 22.284], [5.617, 3.376, 21.99], [7.344, 0.981, 15.508], [8.342, 4.512, 16.266], [0.331, 2.029, 20.132], [5.62, 0.85, 21.803], [9.117, 4.841, 23.384], [0.365, 0.881, 23.756], [5.526, 1.977, 18.122], [5.126, 10.406, 14.268], [3.801, 3.013, 16.266], [2.189, 1.792, 18.227], [7.462, 3.373, 18.184], [4.266, 5.952, 16.327], [8.19, 6.827, 17.596], [2.163, 0.228, 11.34], [1.471, 4.837, 13.828], [0.037, 5.089, 15.484], [5.031, 1.127, 16.167], [5.327, 4.633, 17.964], [8.863, 0.312, 9.852], [1.986, 2.319, 14.962], [8.875, 6.661, 14.976], [9.732, 4.482, 18.71], [5.964, 6.014, 13.345], [3.65, 8.65, 10.484], [7.165, 10.07, 13.792]]}, "structure_after_r2SCAN": {"cell_angstrom": [10.5, 10.5, 29.0], "elements": "O Si O O O O O O O O O O O Si Si Si O O Si Si O O O O Si Si O Si Si O Si O Si O O O O Si O Si Si O O O Si O O O O O Si O O O O O O O Si O Si O Si O O Si Si Si Si O O O O Hf O O O Hf O O O Hf O O Hf O O Hf Hf O O Hf O O O O Hf O O O O Hf Hf O Hf O Hf Hf O Hf O O O Hf O O Hf O O Hf O O O Hf Hf O Hf O O O O Hf Hf O O Hf O O O O O Hf O O O O O Ca Ca O O O Ca Sm O Ca Sm O O Sm O Sm", "tags": "100110001110111100110010000011100110110001111101011010011110000111001100121121222111221122211111122121222221211212221121221121112212211221112221111111111111111111", "positions_angstrom": [[3.111, 0.48, 15.253], [8.002, 7.991, 6.074], [7.133, 3.147, 7.445], [7.813, 6.588, 9.539], [2.668, 5.671, 11.302], [8.863, 3.274, 5.538], [6.727, 7.056, 5.688], [1.797, 2.548, 8.524], [9.464, 8.018, 12.776], [5.852, 4.06, 11.972], [5.025, 6.054, 10.15], [3.029, 1.208, 6.61], [10.098, 10.331, 11.794], [4.473, 8.912, 13.919], [7.87, 6.04, 16.032], [2.797, 5.043, 12.896], [7.755, 9.486, 5.413], [6.931, 1.698, 5.188], [4.527, 3.304, 11.521], [2.554, 9.22, 11.518], [6.109, 5.636, 7.82], [7.339, 0.576, 7.549], [0.158, 1.972, 10.484], [2.779, 5.827, 8.426], [5.842, 5.8, 6.233], [6.678, 1.872, 8.316], [9.803, 2.257, 7.993], [6.895, 0.259, 5.99], [4.845, 9.177, 9.486], [0.771, 7.927, 14.916], [9.753, 7.969, 14.449], [10.271, 7.116, 8.206], [10.006, 3.238, 6.675], [3.319, 3.477, 12.605], [4.856, 1.708, 11.425], [5.298, 10.439, 5.992], [3.108, 9.009, 13.003], [6.236, 1.069, 10.975], [10.113, 4.796, 7.12], [2.876, 5.554, 6.826], [8.895, 7.682, 8.864], [7.062, 1.992, 9.842], [6.446, 6.314, 15.317], [3.894, 8.358, 15.339], [10.205, 8.734, 11.53], [8.898, 9.199, 15.014], [8.03, 8.326, 7.659], [3.926, 3.79, 10.048], [1.516, 6.285, 6.241], [5.701, 8.136, 13.121], [0.745, 1.072, 11.737], [4.183, 9.732, 8.158], [7.483, 0.727, 11.878], [0.881, 2.665, 6.026], [4.234, 6.1, 6.103], [9.258, 8.58, 10.172], [4.037, 5.804, 13.635], [5.896, 10.198, 10.167], [3.505, 5.366, 9.923], [3.01, 3.944, 6.633], [10.464, 6.344, 6.782], [6.355, 4.455, 5.418], [4.367, 0.51, 7.196], [1.22, 8.289, 11.314], [0.334, 0.069, 8.789], [6.212, 6.524, 9.149], [2.219, 2.569, 6.944], [7.271, 3.165, 5.832], [0.529, 1.622, 8.919], [5.79, 8.04, 8.901], [9.401, 7.14, 5.776], [5.075, 1.674, 8.098], [7.363, 1.992, 19.928], [9.09, 10.157, 23.16], [9.217, 1.78, 17.824], [0.524, 0.289, 15.554], [5.59, 8.694, 21.766], [8.969, 6.094, 19.458], [2.09, 0.917, 21.58], [2.091, 3.442, 21.768], [7.341, 0.951, 23.535], [2.006, 9.468, 15.775], [0.805, 1.858, 13.054], [0.305, 10.084, 19.583], [7.339, 7.575, 22.056], [3.838, 6.202, 23.527], [7.265, 9.997, 19.698], [3.806, 3.354, 18.238], [2.09, 10.159, 23.161], [3.841, 9.01, 23.587], [9.088, 0.911, 21.576], [7.17, 8.643, 18.218], [3.816, 7.387, 19.933], [3.817, 4.823, 19.75], [0.298, 3.102, 16.106], [5.57, 9.916, 17.665], [5.624, 0.805, 19.503], [3.84, 0.951, 23.531], [2.09, 8.692, 21.769], [5.549, 7.354, 17.944], [5.591, 6.168, 21.574], [0.44, 3.063, 18.101], [3.84, 2.326, 22.06], [9.09, 3.437, 21.771], [5.59, 4.911, 23.156], [7.337, 3.761, 23.586], [3.839, 7.578, 22.058], [9.185, 0.538, 16.213], [7.339, 9.009, 23.583], [3.938, 8.606, 18.29], [2.294, 9.675, 17.682], [0.341, 3.758, 23.586], [7.313, 4.933, 19.644], [5.591, 10.16, 23.16], [9.092, 8.688, 21.768], [0.337, 6.199, 23.536], [9.078, 0.563, 19.522], [3.868, 10.054, 19.695], [9.094, 6.161, 21.575], [2.032, 0.545, 19.476], [2.084, 6.166, 21.577], [3.841, 3.761, 23.586], [0.35, 6.905, 19.808], [2.204, 6.098, 19.355], [0.34, 7.572, 22.061], [2.754, 7.023, 17.634], [5.569, 5.871, 19.434], [3.883, 2.098, 19.928], [0.341, 9.008, 23.587], [7.34, 6.202, 23.527], [1.925, 4.504, 18.094], [2.09, 4.91, 23.159], [7.339, 2.324, 22.061], [8.771, 9.765, 17.655], [7.387, 7.454, 19.864], [0.34, 2.323, 22.06], [5.59, 3.444, 21.765], [7.477, 0.96, 15.27], [8.273, 4.523, 16.134], [0.33, 2.106, 19.925], [5.593, 0.918, 21.579], [9.09, 4.909, 23.16], [0.338, 0.949, 23.531], [5.509, 2.074, 17.95], [5.229, 10.345, 14.046], [3.839, 3.168, 16.063], [2.171, 1.888, 17.959], [7.452, 3.432, 18.034], [4.301, 5.988, 16.127], [8.241, 6.91, 17.394], [2.109, 0.264, 11.288], [1.562, 4.886, 13.886], [0.196, 5.227, 15.672], [5.143, 1.239, 15.915], [5.333, 4.712, 17.77], [8.842, 0.357, 9.841], [1.952, 2.375, 14.893], [8.98, 6.59, 14.835], [9.738, 4.605, 18.462], [6.143, 5.934, 13.136], [3.684, 8.72, 10.483], [7.317, 9.909, 13.615]]}, "notes_on_the_results": {"known_limit": "Where our DFT code holds a lanthanide's 4f shell in the core, it uses pslibrary's PAW files with an added f projector. That projector was set by agreement with VASP, so a repeat in VASP isn't wholly independent. "}, "run_times": ["melt and quench of 2 cells with the learned potential PET-MAD, 64 runs (162 atoms): 2,143 to 5,808 s each on 4 vCPUs (AMD EPYC, Intel Xeon).", "r²SCAN relaxation in our DFT code, 128 runs (162 atoms): 126 to 911 s each on 16 vCPUs (AMD EPYC, Intel Xeon).", "HSE06 single point in our DFT code, 4 runs (162 atoms): 661 to 1,191 s each on 16 vCPUs (AMD EPYC, Intel Xeon)."]}